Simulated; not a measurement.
{"formula": "Ti2FeCo", "space_group": "Fm-3m", "property": "magnetic ground state among collinear orders", "method": {"name": "r²SCAN", "program": "dft", "known_error": "On metals of V to Ni other than oxides and halides in our tests, it told rightly whether a magnet has a net moment or is an antiferromagnet in 82 of 96, made strong magnets' net moments 14% too large on average, and gave moments to 13 of 22 that have no magnetic order. Its competing phases and elements may have used one too. Put on one zero, their energies agreed within 0.13 meV per atom in nine of ten, but about one magnetic run in fifty ended in another state."}, "notes": ["The moments are spins alone, and a site's is that within a sphere whose radius is about 0.4 of its atom's shortest bond.", "The polarisation is averaged over about 0.1 eV.", "Moments that are too large can reverse the polarisation's sign, as they do in iron.", "In our tests r²SCAN made most magnetic metals' net moments too large, a few by over half. A weak moment can be several times too large, and even a large one may not be real."], "caution": "Some of these results are doubtful; see the notes after them.", "values": {"magnetic_order": "ferrimagnetic", "kind_of_order_is_decided_in_this_method": true, "net_moment_μB_per_formula_unit": 0.98, "magnetisation_T": 0.21, "site_moments_μB": {"Ti": -0.55, "Fe": 1.46, "Co": 1.32}, "spin_polarisation_at_fermi_level_percent": 56, "list_of_orders": [{"order": "the ground state's order (spins opposed in all of the Fe–Ti pairs at 2.58 Å, all of the Co–Ti pairs at 2.58 Å, none of the Co–Fe pairs at 2.98 Å and none of the Co–Co pairs at 4.21 Å)", "energy_meV_per_magnetic_atom": 0}, {"order": "spins opposed in 1/3 of the Co–Fe pairs at 2.98 Å and 2/3 of the Co–Co pairs at 4.21 Å (no moment on Ti and 0.9 μB on Fe)", "energy_meV_per_magnetic_atom": 67}, {"order": "spins opposed in half of the Co–Co pairs at 4.21 Å (no moment on Ti and no moment on Fe)", "energy_meV_per_magnetic_atom": 126}, {"order": "Co opposed to Fe (spins opposed in all of the Fe–Ti pairs at 2.58 Å, none of the Co–Ti pairs at 2.58 Å, all of the Co–Fe pairs at 2.98 Å and none of the Co–Co pairs at 4.21 Å) (0.3 μB on Ti and 0.5 μB on Co)", "energy_meV_per_magnetic_atom": 199}]}, "structure": {"cell": {"a": 5.962}, "sites": [["Ti", "8c", 0.25, 0.25, 0.25], ["Fe", "4a", 0, 0, 0], ["Co", "4b", 0.5, 0.5, 0.5]], "relaxed_in": "r²SCAN", "starting_structure": "a calculated one from the Materials Project"}, "ground_state": {"method": "r²SCAN", "program": "dft", "energy_above_hull_meV_per_atom": 0}, "notes_on_the_results": {"notes": ["By their coarse meshes of k-points, the list's energies can be several meV off.", "This is the lowest state found from 17 collinear starts. The list's distances and energies, per Fe or Co atom, are from rougher runs with fewer k-points, on the structure relaxed from parallel spins. Some spins of a parallel start turned over by themselves, so there is no relaxed parallel state to compare with. The list leaves out the state without moments, which lies at +228."]}}